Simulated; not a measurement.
{"formula": "Cs2GeOS2", "space_group": "C2/m", "property": "effective masses", "method": {"name": "r²SCAN+rVV10 without spin–orbit coupling or phonons, as the bare bands' conductivity masses, averaged over each edge's carriers at 300 K", "program": "The DFT code and BoltzTraP2 26.3.1", "known_error": "In our tests against HSE06 with spin–orbit coupling, r²SCAN's mean masses were 8% off for the electrons of 12 semiconductors and 13% off for the holes of nine, which were mostly too light."}, "notes": ["A carrier's mass is the harmonic mean over directions.", "The distance to the next band is the least at one k-point, among the states within 0.1 eV of the edge.", "The remaining notes are on the crystal's structure and ground state.", "The gap in r²SCAN+rVV10 is typically 20 to 30% too narrow, by our tests."], "structure": {"cell": {"a": 14.008, "b": 6.959, "c": 9.837, "beta": 130.29}, "sites": [["Cs", "4i", 0.0636, 0, 0.31], ["Cs", "4i", 0.2911, 0, 0.1883], ["Ge", "4i", 0.3934, 0, 0.832], ["O", "4g", 0, 0.3162, 0], ["S", "4i", 0.2141, 0, 0.7675], ["S", "4i", 0.3936, 0, 0.6135]], "relaxed_in": "r²SCAN+rVV10", "starting_structure": "a calculated one, made by putting other elements into a structure from the Materials Project or the Crystallography Open Database and relaxing it with the learned potential PET-OMat"}, "values": {"electron_mass_mₑ": 0.47, "electron_masses_by_direction_mₑ": {"at 15° from c": 0.35, "at 15° from the normal to the bc plane": 0.45, "along b": 0.71}, "electron_density_of_states_mass_mₑ": 0.46, "effective_density_of_conduction_states_at_300_K_per_cm3": 7.9e+18, "conduction_bottom_at": "Γ", "distance_to_the_next_conduction_band_eV": 0.93, "hole_mass_mₑ": 2.6, "hole_masses_by_direction_mₑ": {"along b": 1.2, "at 15° from the normal to the ab plane": 5.8, "at 15° from a": 7.8}, "hole_density_of_states_mass_mₑ": 3.3, "effective_density_of_valence_states_at_300_K_per_cm3": 1.5e+20, "valence_top_at": "Γ", "distance_to_the_next_valence_band_eV": 0.0}, "ground_state": {"method": "r²SCAN+rVV10", "program": "dft", "energy_above_hull_meV_per_atom": 2, "magnetic_order": "none"}, "run_times": {"this_property": ["r²SCAN+rVV10 single point with band energies, 6 runs (12 atoms, 36 k-points): from 11 s (bands at 46 k-points) to 27 s (bands at 320 k-points) on 16 vCPUs (Intel Xeon), summing to 2.0 min.", "BoltzTraP2, band interpolation and Boltzmann transport (12 atoms, 7 bands, 597 irreducible k-points): 21 s on 4 vCPUs (Intel Xeon).", "Together these used 33 vCPU-minutes."]}}